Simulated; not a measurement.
{"formula": "Co2VTe3", "space_group": "P2_1/m", "property": "altermagnetism and spin splitting", "method": {"name": "r²SCAN+rVV10", "program": "dft", "known_error": "Its classing of a given order agreed with a second analysis for all 137 antiferromagnets in our tests, so it is as sure as the calculated order and structure."}, "notes": ["The values leave out spin–orbit coupling.", "The remaining notes are on the crystal's structure and ground state.", "r²SCAN+rVV10 can give a metal moments that are too large, or that the real one lacks, and can choose the wrong order.", "r²SCAN puts the magnetic metals Cr, Fe and Co too low in energy beside many of their compounds, so this crystal's energy above the hull may be too high."], "caution": "The crystal's structure or ground state is in some doubt; see the notes after the results.", "structure": {"cell": {"a": 7.507, "b": 3.736, "c": 10.211, "beta": 109.07}, "sites": [["Co", "2e", 0.0294, 0.25, 0.4309], ["Co", "2e", 0.5836, 0.25, 0.0764], ["V", "2e", 0.1971, 0.25, 0.6963], ["Te", "2e", 0.5694, 0.25, 0.8236], ["Te", "2e", 0.7271, 0.25, 0.4966], ["Te", "2e", 0.9418, 0.25, 0.1697]], "relaxed_in": "r²SCAN+rVV10", "starting_structure": "a calculated one from the Alexandria database"}, "values": {"is_altermagnet": false, "largest_spin_moment_within_a_sphere_μB": 1.8}, "ground_state": {"method": "r²SCAN+rVV10", "program": "dft", "energy_above_hull_meV_per_atom": 86, "magnetic_order": "antiferromagnetic", "kind_of_order_is_decided_in_this_method": false}, "notes_on_the_results": {"notes": ["In the calculated order, spins are parallel out to 2.49 Å, and opposed in all of the Co1–V pairs at 2.58 Å and in all of the Co2–V pairs at 3.01 Å. An element's sites are numbered as they come in the structure. The real crystal's pattern can be another.", "It isn't an altermagnet, since a translation takes one spin's atoms to the other's, which makes the two spins' bands the same at every k-point. None of the orders that were searched is one.", "The remaining notes are on the crystal's structure and ground state.", "The magnetic order is undecided, since the lowest states are too close to rank with confidence."]}}